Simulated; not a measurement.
{"title": "HF replacing OH on (*O)₃Si(OH), on amorphous SiO₂ with 4.1 OH per nm², at site 1", "sort": "exchange of an end group", "process": "chemical etching, by neutral molecules or atoms in a vacuum, with no ions, light or solvent", "equation": "(*O)₃Si(OH) + HF(g) → (*O)₃SiF + H₂O(g)", "notation": "A star marks an atom that is bound to the rest of the solid, a dot a dangling bond, and (g) one molecule or atom in the gas.", "surface": "amorphous SiO₂ with 4.1 OH per nm². The values are those of this slab's site 1 alone, and a glass's other sites can differ widely, even with the same formula.", "molecules": ["HF, hydrogen fluoride"], "series": [{"series": "A molecule breaks one of a surface atom's bonds (the proton's relay: none; the surface: amorphous SiO₂ with 4.1 OH per nm²; the site: 1; the bond: to OH; the atom's end groups: (OH); the atom's bonds to the solid: 3)", "what_changes": "the etchant", "here": "HF"}, {"series": "A molecule breaks one of a surface atom's bonds (the etchant: HF; the surface: amorphous SiO₂ with 4.1 OH per nm²; the site: 1; the bond: to OH; the atom's end groups: (OH); the atom's bonds to the solid: 3)", "what_changes": "the proton's relay", "here": "none"}, {"series": "A molecule breaks one of a surface atom's bonds (the etchant: HF; the proton's relay: none; the atom's end groups: (OH); the atom's bonds to the solid: 3; the kind of bond: an end group's)", "what_changes": "the surface and its site", "here": "amorphous SiO₂ with 4.1 OH per nm²; site 1; (*O)₃Si(OH); bond to OH"}], "method": {"slab": "The slab was cut from a glass that the learned potential PET-MAD-S 1.6 quenched from the melt, and that r²SCAN+rVV10 relaxed to zero stress. Its lower part is held, and the cut bonds there are capped with H or OH. That potential chose which silanols to condense, and annealed the top, and r²SCAN+rVV10 then chose among several forms. For this record DFT relaxed all but the 34 held atoms of the slab's 101 (Si₂₉H₁₂O₆₀), in a periodic cell of 12.05 by 12.04 Å at 91° (1.45 nm²) that is 25 Å high.", "dft": "Plane-wave PAW DFT, with a cutoff of 570 eV (around which the plane waves fade out), the Γ point alone, Gaussian smearing of 0.01 eV and a dipole correction. Each gas is one molecule in a box, at the same cutoff. Structures were converged on r²SCAN+rVV10's own forces, to 0.03 eV/Å unless a doubt says otherwise, by our optimiser, in which a learned potential only chooses the next point. Each energy is then a single point with a search for lower electronic states, magnetic ones included. The values in HSE06-D3(BJ), rev-vdW-DF2, RPBE and ωB97M-V are such single points on r²SCAN+rVV10's structures, and not those methods' own minima or saddles. RPBE has no dispersion term, so can put a state that dispersion binds, as it does a large adsorbed molecule, far too high.", "search": "Paths were searched with the potential PET-MAD (PET-MAD-S 1.6, learned from r²SCAN without spin), with D3(BJ) added. From 1 choice of reacting atoms it relaxed 165 poses with the bonds half made, tried to climb from 15 of them to saddles, and drove the bonds from 16 other starts, and found 3 paths, repeats included. 4 of the lowest paths were then tried in DFT. Each saddle has a negative curvature in DFT, and was followed down on both sides. A lower path, or another reaction altogether, may exist. Any barrier between the gas and the path's start wasn't searched for in DFT. Beside those counts, a second search from 29 new starts, with another learned potential, offered DFT two further paths. The lowest product was also sought by a second search, from new starts. ", "clusters": "A value “on a cluster” is the slab's in ωB97M-V, plus the named method's less ωB97M-V's on H5FO4Si, which is cut from each structure around the reacting atoms, with H on its 3 cut bonds. A gas is its own cluster. Those runs are the DFT code's, all-electron and scalar-relativistic, with the functionals in x2c-TZVPPall with added diffuse functions, and with no counterpoise correction. CCSD(T) is on restricted Hartree–Fock orbitals, with a frozen core and frozen natural orbitals, in x2c-TZVPPall, and MP2 adds the step to x2c-QZVPPall with diffuse functions, without extrapolating. Whatever the cluster leaves out, such as most of a molecule's binding by dispersion, stays the hybrid's. As a test of the cut, the change from r²SCAN+rVV10 to ωB97M-V in the barrier differs by 0.01 eV between cluster and slab, or 1% of that value.", "zero_point_terms": "They are harmonic, from the vibrations of 8 atoms at and around the reacting bonds, with all the others held.", "warnings": "The optimiser's points go through the program's interface for dynamics, which can warn of a trajectory's energy whenever the search jumps to an unrelated structure. A real change of electronic state at a given structure shows against its single point, and is then listed as a doubt."}, "known_errors": ["Where 17 saddles from the same search were set against experiments, mostly for small molecules on silicon and metals, r²SCAN+rVV10's energy from the gas was off by 0.38 eV on average (70% of their mean size), and too low in 16. Against seven measured activation energies of eliminations from silanes, halodisilanes and germanes in the gas, r²SCAN+rVV10 with zero-point terms was off by 0.18 eV on average (8%), and missed our mark on the changes between like reactions (0.28 eV off, or about 100% of their mean size). On those molecules ωB97M-V (7%) and CCSD(T) (5%) met our marks. The highest step of one atom's removal didn't predict the measured activation energies of eight whole etches of Si and SiO₂, and missed our mark. Three of those, all by halogens or their atoms, had a stage for which no path to a stable product was found, and the other five were off by 0.8 eV on average (about 80%).", "In a random 44 steps with a whole barrier, a harder search from another seed moved that by a mean 0.04 eV (3%), and lowered no highest saddle by over 0.05 eV, but in two it found only a barrier 0.3 or 0.5 eV (5 or 48%) higher. Of eight with a partial or stray path, it lowered one by 1.05 eV (75% of those barriers' mean). Of 11 with no barrier, it gave a saddle in one. ", "Energies are electronic ones, extrapolated to no smearing, with no zero-point, thermal or entropy terms and no spin–orbit coupling. They hold for this slab and coverage, and the slab's size wasn't varied for this case."], "doubts": ["This is one patch of 1.5 nm² of one glass, whose sites differ from each other and from other patches'. It has strained small rings, and hollows about 5 Å deep.", "Some of these results are doubtful; see the notes after them."], "reacting_bonds": {"mechanism_searched": "The reacting Si atom gains F, and the O atom from which it parts gains H.", "site_and_mechanism": "directly", "bonds_to_form": ["Si74–F102", "O98–H103"], "bonds_to_break": ["F102–H103", "Si74–O98"]}, "outcome": "One saddle was found on the path. ", "values": [{"quantity": "barrier", "definition": "The energy of the saddle less that of the path's start.", "eV": {"r²SCAN+rVV10": 1.31, "CCSD(T) on a cluster": 1.48, "HSE06-D3(BJ)": 1.38, "rev-vdW-DF2": 1.26, "RPBE": 1.39, "ωB97M-V": 1.37}, "agreement": "The slab's 4 methods with dispersion span 0.12 eV, or 9% of r²SCAN+rVV10's value.", "zero_point_term_to_add_eV": {"r²SCAN+rVV10": -0.04}}, {"quantity": "saddle's energy from the gas", "definition": "The energy of the saddle less that of the reactants apart. It's negative where the saddle lies below the gas's level.", "eV": {"r²SCAN+rVV10": 0.59, "CCSD(T) on a cluster": 0.88, "HSE06-D3(BJ)": 0.73, "rev-vdW-DF2": 0.61, "RPBE": 1.02, "ωB97M-V": 0.75}, "agreement": "The slab's 4 methods with dispersion agree on the sign, and span 0.16 eV, or 27% of r²SCAN+rVV10's value. RPBE, without dispersion, has the same sign as r²SCAN+rVV10.", "zero_point_term_to_add_eV": {"r²SCAN+rVV10": 0.04}}, {"quantity": "reverse barrier", "definition": "The energy of the saddle less that of the path's end.", "eV": {"r²SCAN+rVV10": 1.46, "CCSD(T) on a cluster": 1.7, "HSE06-D3(BJ)": 1.45, "rev-vdW-DF2": 1.34, "RPBE": 1.47, "ωB97M-V": 1.56}, "agreement": "The slab's 4 methods with dispersion span 0.22 eV, or 15% of r²SCAN+rVV10's value.", "zero_point_term_to_add_eV": {"r²SCAN+rVV10": -0.07}}, {"quantity": "adsorption energy", "definition": "The energy of the path's start less that of the reactants apart. It's negative where the gas binds, before it reacts. Only places near the reacting sites were searched.", "eV": {"r²SCAN+rVV10": -0.72, "CCSD(T) on a cluster": -0.6}, "zero_point_term_to_add_eV": {"r²SCAN+rVV10": 0.08}}, {"quantity": "reaction energy", "definition": "The energy of the products apart less that of the reactants apart. It's negative where the step releases energy. The surface after was relaxed from this path's last intermediate, and may not be in its lowest form.", "eV": {"r²SCAN+rVV10": -0.34, "CCSD(T) on a cluster": -0.35, "HSE06-D3(BJ)": -0.29, "rev-vdW-DF2": -0.3, "RPBE": -0.38, "ωB97M-V": -0.33}, "agreement": "The slab's 4 methods with dispersion agree on the sign, and span 0.05 eV, or 15% of r²SCAN+rVV10's value. RPBE, without dispersion, has the same sign as r²SCAN+rVV10.", "zero_point_term_to_add_eV": {"r²SCAN+rVV10": 0.0}}, {"quantity": "reaction energy before anything leaves", "definition": "The energy of the path's end less that of the reactants apart.", "eV": {"r²SCAN+rVV10": -0.87, "CCSD(T) on a cluster": -0.82, "HSE06-D3(BJ)": -0.72, "rev-vdW-DF2": -0.73, "RPBE": -0.45, "ωB97M-V": -0.81}, "agreement": "The slab's 4 methods with dispersion agree on the sign, and span 0.15 eV, or 17% of r²SCAN+rVV10's value. RPBE, without dispersion, has the same sign as r²SCAN+rVV10.", "zero_point_term_to_add_eV": {"r²SCAN+rVV10": 0.11}}, {"quantity": "desorption energy of what leaves", "definition": "The energy of the products apart less that of the path's end. It includes the surface's relaxation afterwards, and no barrier to it was searched for.", "eV": {"r²SCAN+rVV10": 0.53, "CCSD(T) on a cluster": 0.47, "HSE06-D3(BJ)": 0.43, "rev-vdW-DF2": 0.44, "RPBE": 0.07, "ωB97M-V": 0.48}, "agreement": "The slab's 4 methods with dispersion agree on the sign, and span 0.10 eV, or 19% of r²SCAN+rVV10's value. RPBE, without dispersion, has the same sign as r²SCAN+rVV10.", "zero_point_term_to_add_eV": {"r²SCAN+rVV10": -0.11}}], "rate_constants": {"about": "log₁₀ of rates in s⁻¹ over one saddle at one site, by harmonic transition-state theory. Each takes its method's energies, and r²SCAN+rVV10's quantum vibrations of the atoms that the zero-point terms cover, with those under 50 cm⁻¹ raised to that. The spread is that of the methods with dispersion. It isn't the whole error, since tunnelling, other paths, anharmonic motion and the other atoms' entropy are left out. None is given where a barrier is too low for the theory, or from a molecule that the method binds by under 3kT. They haven't been checked against measurements, and aren't rates of growth or etching.", "tables": [{"of": "From the gas over the saddle. It's for a free site and an ideal gas at 1 Torr, and holds while adsorbed molecules mostly desorb again. None is given where they would mostly fill the site.", "rates": [{"celsius": 25, "log10_per_second": {"r²SCAN+rVV10": null, "CCSD(T) on a cluster": -12.8, "HSE06-D3(BJ)": null, "rev-vdW-DF2": null, "RPBE": -15.1, "ωB97M-V": -10.5}}, {"celsius": 250, "log10_per_second": {"r²SCAN+rVV10": -3.6, "CCSD(T) on a cluster": -6.4, "HSE06-D3(BJ)": -4.9, "rev-vdW-DF2": -3.7, "RPBE": -7.7, "ωB97M-V": -5.1}, "spread_in_decades": 2.8}, {"celsius": 600, "log10_per_second": {"r²SCAN+rVV10": -1.3, "CCSD(T) on a cluster": -3.0, "HSE06-D3(BJ)": -2.1, "rev-vdW-DF2": -1.4, "RPBE": -3.8, "ωB97M-V": -2.2}, "spread_in_decades": 1.7}]}, {"of": "From the path's start over the saddle. The molecule can desorb instead, so this doesn't rank gases by how readily they react.", "rates": [{"celsius": 25, "log10_per_second": {"r²SCAN+rVV10": -9.2, "CCSD(T) on a cluster": -12.1, "HSE06-D3(BJ)": -10.3, "rev-vdW-DF2": -8.3, "RPBE": -10.6, "ωB97M-V": -10.2}, "spread_in_decades": 3.8}, {"celsius": 250, "log10_per_second": {"r²SCAN+rVV10": 0.0, "CCSD(T) on a cluster": -1.6, "HSE06-D3(BJ)": -0.6, "rev-vdW-DF2": 0.5, "RPBE": -0.8, "ωB97M-V": -0.6}, "spread_in_decades": 2.1}, {"celsius": 600, "log10_per_second": {"r²SCAN+rVV10": 4.8, "CCSD(T) on a cluster": 3.9, "HSE06-D3(BJ)": 4.5, "rev-vdW-DF2": 5.1, "RPBE": 4.4, "ωB97M-V": 4.5}, "spread_in_decades": 1.2}]}, {"of": "Backwards from the path's end over the saddle. The molecule can desorb instead, so this doesn't rank gases by how readily they react.", "rates": [{"celsius": 25, "log10_per_second": {"r²SCAN+rVV10": -11.3, "CCSD(T) on a cluster": -15.3, "HSE06-D3(BJ)": -11.0, "rev-vdW-DF2": -9.2, "RPBE": null, "ωB97M-V": -12.9}, "spread_in_decades": 6.1}, {"celsius": 250, "log10_per_second": {"r²SCAN+rVV10": -1.3, "CCSD(T) on a cluster": -3.6, "HSE06-D3(BJ)": -1.1, "rev-vdW-DF2": -0.1, "RPBE": null, "ωB97M-V": -2.2}, "spread_in_decades": 3.5}, {"celsius": 600, "log10_per_second": {"r²SCAN+rVV10": 4.0, "CCSD(T) on a cluster": 2.6, "HSE06-D3(BJ)": 4.0, "rev-vdW-DF2": 4.7, "RPBE": null, "ωB97M-V": 3.4}, "spread_in_decades": 2.1}]}]}, "notes": ["Where two minima follow each other on the path, the saddle between them wasn't located. They can differ in conformation or in bonding.", "No saddle was located between intermediate 1 and intermediate 2. But a chain of 17 DFT points joins them, in steps of at most 0.45 Å for an atom and 0.15 Å for a bond, and in r²SCAN+rVV10 its top lies at +0.14 eV, against +0.59 eV for the saddle.", "A separate search over sites and conformers found no product of this equation alone that lies more than 0.05 eV below this path's."], "states": {"about": "All of these are r²SCAN+rVV10's, unless a key names another method. An atom's number is its place in the cell, and a bonded neighbour is any atom within about 1.3 times the sum of the covalent radii, which at a saddle can be a mere contact. Energies count from the surface before the step, with any arriving gas far away. An imaginary wavenumber is from DFT's curvature along a direction that the optimiser's model gave, so its size is a lower limit. Stiff vibrations are the harmonic ones above 1300 cm⁻¹, of the atoms around the reacting bonds alone. A slab's gap and edges are those of the whole thin slab at its k-points, surface states and underside included, so they aren't the material's own. Where a molecule has no bound empty level, its LUMO is a state of its box. The dipole is the whole cell's, and is positive where its positive end is on top.", "in_order": [{"state": "the surface before the step", "is": "a minimum", "lengths_Å": {"Si74–O98": 1.59}, "stiff_vibrations_per_cm": [3479], "bonded_neighbours_Å": {"Si74": "O98 1.59, O77 1.61, O78 1.64, O63 1.65", "O98": "H99 0.98, Si74 1.59"}, "bader_charges_e": {"Si74": 3.35, "O98": -1.49}, "gap_eV": {"r²SCAN+rVV10": 6.22, "HSE06-D3(BJ)": 7.34}, "band_edges_from_the_vacuum_eV": {"r²SCAN+rVV10": {"highest_filled": -8.15, "lowest_empty": -1.93}, "HSE06-D3(BJ)": {"highest_filled": -9.09, "lowest_empty": -1.75}}, "dipole_e_Å": -0.49}, {"state": "the arriving gas", "is": "a molecule of HF", "lengths_Å": {"F102–H103": 0.92}, "stiff_vibrations_per_cm": [4095], "bonded_neighbours_Å": {"F102": "H103 0.92", "H103": "F102 0.92"}, "bader_charges_e": {"F102": -0.72, "H103": 0.72}, "homo_lumo_gap_eV": {"r²SCAN+rVV10": 9.73, "HSE06-D3(BJ)": 10.74}}, {"state": "the path's start", "is": "a minimum", "energy_eV": -0.72, "lengths_Å": {"Si74–F102": 3.48, "O98–H103": 1.57, "F102–H103": 0.97, "Si74–O98": 1.62}, "stiff_vibrations_per_cm": [3083, 3227], "bonded_neighbours_Å": {"Si74": "O77 1.61, O98 1.62, O78 1.63, O63 1.64", "O98": "H99 0.99, Si74 1.62", "F102": "H103 0.97", "H103": "F102 0.97"}, "bader_charges_e": {"Si74": 3.35, "O98": -1.48, "F102": -0.78, "H103": 0.73, "sum over the atoms from the gas": -0.04}, "gap_eV": {"r²SCAN+rVV10": 6.37, "HSE06-D3(BJ)": 7.52}, "dipole_e_Å": -0.69}, {"state": "the saddle", "is": "a saddle", "energy_eV": 0.59, "lengths_Å": {"Si74–F102": 2.12, "O98–H103": 1.06, "F102–H103": 1.35, "Si74–O98": 1.72}, "angles_deg": {"H103–F102–Si74": 68, "O98–Si74–F102": 69, "F102–H103–O98": 132, "Si74–O98–H103": 91}, "imaginary_wavenumber_per_cm": 414, "stiff_vibrations_per_cm": [1496, 2374, 2663], "bonded_neighbours_Å": {"Si74": "O77 1.61, O78 1.63, O63 1.67, O98 1.72, F102 2.12", "O98": "H99 1.03, H103 1.06, Si74 1.72", "F102": "Si74 2.12", "H103": "O98 1.06"}, "bader_charges_e": {"Si74": 3.34, "O98": -1.42, "F102": -0.82, "H103": 0.68}, "gap_eV": {"r²SCAN+rVV10": 6.24, "HSE06-D3(BJ)": 7.36}, "dipole_e_Å": -0.5}, {"state": "intermediate 1", "is": "a minimum", "energy_eV": -0.46, "lengths_Å": {"Si74–F102": 1.63, "O98–H103": 0.96, "F102–H103": 2.65, "Si74–O98": 2.0}, "stiff_vibrations_per_cm": [1640, 3249, 3822], "bonded_neighbours_Å": {"Si74": "F102 1.63, O77 1.63, O63 1.64, O78 1.70, O98 2.00", "O98": "H103 0.96, H99 0.99, Si74 2.00", "F102": "Si74 1.63", "H103": "O98 0.96"}, "bader_charges_e": {"Si74": 3.36, "O98": -1.25, "F102": -0.88, "H103": 0.61}, "gap_eV": {"r²SCAN+rVV10": 6.24, "HSE06-D3(BJ)": 7.29}, "dipole_e_Å": -0.12}, {"state": "intermediate 2", "is": "a point with small forces, and perhaps no true minimum", "lengths_Å": {"Si74–F102": 1.58, "O98–H103": 0.97, "F102–H103": 2.49, "Si74–O98": 2.67}, "stiff_vibrations_per_cm": [1658, 3657, 3856], "bonded_neighbours_Å": {"Si74": "F102 1.58, O77 1.60, O63 1.63, O78 1.65", "O98": "H99 0.96, H103 0.97", "F102": "Si74 1.58", "H103": "O98 0.97"}, "bader_charges_e": {"Si74": 3.36, "O98": -1.17, "F102": -0.87, "H103": 0.61}, "gap_eV": {"r²SCAN+rVV10": 5.8, "HSE06-D3(BJ)": 7.0}, "dipole_e_Å": -0.54}, {"state": "the path's end", "is": "a minimum", "energy_eV": -0.87, "lengths_Å": {"Si74–F102": 1.57, "O98–H103": 0.98, "F102–H103": 3.88, "Si74–O98": 3.86}, "stiff_vibrations_per_cm": [1614, 3511, 3852], "bonded_neighbours_Å": {"Si74": "F102 1.57, O77 1.61, O78 1.62, O63 1.63", "O98": "H99 0.96, H103 0.98", "F102": "Si74 1.57", "H103": "O98 0.98"}, "bader_charges_e": {"Si74": 3.36, "O98": -1.21, "F102": -0.86, "H103": 0.64}, "gap_eV": {"r²SCAN+rVV10": 6.35, "HSE06-D3(BJ)": 7.41}, "dipole_e_Å": -0.07}, {"state": "the surface after the step", "is": "a minimum", "lengths_Å": {"Si74–F102": 1.58}, "bonded_neighbours_Å": {"Si74": "F102 1.58, O77 1.60, O78 1.61, O63 1.63", "F102": "Si74 1.58"}, "bader_charges_e": {"Si74": 3.36, "F102": -0.86}, "gap_eV": {"r²SCAN+rVV10": 6.24, "HSE06-D3(BJ)": 7.38}, "band_edges_from_the_vacuum_eV": {"r²SCAN+rVV10": {"highest_filled": -8.31, "lowest_empty": -2.07}, "HSE06-D3(BJ)": {"highest_filled": -9.25, "lowest_empty": -1.87}}, "dipole_e_Å": -0.63}, {"state": "the leaving gas", "is": "a molecule of H₂O", "lengths_Å": {"O98–H103": 0.96}, "stiff_vibrations_per_cm": [1642, 3811, 3912], "bonded_neighbours_Å": {"O98": "H99 0.96, H103 0.96", "H103": "O98 0.96"}, "bader_charges_e": {"O98": -1.14, "H103": 0.57}, "homo_lumo_gap_eV": {"r²SCAN+rVV10": 7.22, "HSE06-D3(BJ)": 7.97}}]}, "structures": {"about": "Positions in Å of the reacting groups and the atoms that hold them, with the vacuum along +z. The minima and saddles are r²SCAN+rVV10's. The slab is periodic in its plane, so two bonded atoms may be printed a cell apart.", "the path's start": "O63 7.14 2.76 13.51; Si74 7.42 1.82 14.82; O77 6.22 0.75 14.96; O78 8.74 0.88 14.77; O98 7.50 2.76 16.14; H99 7.58 3.74 15.95; F102 9.76 2.66 17.26; H103 8.85 2.62 16.93", "the saddle": "O63 7.06 2.69 13.52; Si74 7.37 1.78 14.89; O77 6.17 0.73 15.05; O78 8.66 0.88 14.45; O98 7.06 3.07 15.98; H99 7.50 3.98 15.79; F102 8.17 1.36 16.81; H103 7.54 2.55 16.77", "the path's end": "O63 7.03 2.77 13.46; Si74 7.36 1.89 14.80; O77 6.21 0.78 14.94; O78 8.75 1.05 14.81; O98 10.30 3.24 16.90; H99 9.76 3.39 17.68; F102 7.27 2.80 16.07; H103 10.89 4.02 16.80"}, "notes_on_the_results": {"doubts": ["Another proposed path, which might be lower, came to nothing in DFT. It reacted in another way first."]}, "run_times": ["search for the step's paths with the learned potential PET-MAD and D3(BJ) (103 atoms): 5,695 s on 16 vCPUs (AMD EPYC).", "starts for a second search with the learned potential PET-MAD and D3(BJ) (103 atoms): 419 s on 8 vCPUs (AMD EPYC).", "searches for saddles and their ends with a learned potential, and not DFT (103 atoms): 46 s on one shared H100.", "single points on a second search's paths with the learned potential PET-MAD and D3(BJ) (103 atoms): 289 s on 4 vCPUs (AMD EPYC).", "r²SCAN+rVV10 relaxation, with the learned potential PET-MAD choosing the steps, 13 runs (100 to 103 atoms): 38 to 170 s each on 16 vCPUs (AMD EPYC, AMD EPYC 9755, Intel Xeon).", "r²SCAN+rVV10 single point, with a search for lower electronic states, 20 runs (100 to 103 atoms): 34 to 161 s each on 16 vCPUs (AMD EPYC, AMD EPYC 9755, Intel Xeon, Intel Xeon 6975P-C).", "r²SCAN+rVV10 relaxation of a molecule in the DFT code, with the learned potential PET-MAD choosing the steps, 3 runs (2 to 3 atoms): 11 to 21 s each on 8 vCPUs (AMD EPYC).", "r²SCAN+rVV10 single point of a molecule in the DFT code, with a search for lower electronic states, 3 runs (2 to 3 atoms): 15 to 24 s each on 8 vCPUs (AMD EPYC).", "r²SCAN+rVV10 search for saddles and their ends in the DFT code, with the learned potential PET-MAD choosing the steps (103 atoms): 6,683 s on 16 vCPUs (AMD EPYC).", "search for the lowest product with the learned potential PET-MAD and D3(BJ) (103 atoms): 452 s on 16 vCPUs (AMD EPYC).", "first guesses at the step's saddles with the learned potential PET-MAD and D3(BJ) (103 atoms): 328 s on 16 vCPUs (Intel Xeon).", "relaxations with a learned potential, and not DFT (100 atoms): 32 s on one shared H100.", "checks of the proposed structures with the learned potential PET-MAD and D3(BJ) (103 atoms): 70 s on 8 vCPUs (AMD EPYC).", "rev-vdW-DF2 single point, with a search for lower electronic states, 4 runs (100 to 103 atoms): 38 to 67 s each on 16 vCPUs (AMD EPYC, AMD EPYC 9755, Intel Xeon 6975P-C).", "RPBE single point, with a search for lower electronic states, 4 runs (100 to 103 atoms): 32 to 63 s each on 16 vCPUs (AMD EPYC, AMD EPYC 9755, Intel Xeon Platinum 8259CL).", "HSE06-D3(BJ) single point, with a search for lower electronic states (100 atoms): 16 s on one H200.", "ωB97M-V single point, with a search for lower electronic states (100 atoms): 26 s on one H200.", "rev-vdW-DF2 single point of a molecule in the DFT code, with a search for lower electronic states, 3 runs (2 to 3 atoms): 9 to 20 s each on 8 vCPUs (AMD EPYC).", "RPBE single point of a molecule in the DFT code, with a search for lower electronic states, 3 runs (2 to 3 atoms): 6 to 12 s each on 8 vCPUs (AMD EPYC).", "HSE06-D3(BJ) single point of a molecule in the DFT code, with a search for lower electronic states, 3 runs (2 to 3 atoms): 10 to 19 s each on 8 vCPUs (AMD EPYC).", "ωB97M-V single point of a molecule in the DFT code, with a search for lower electronic states, 3 runs (2 to 3 atoms): 30 to 50 s each on 8 vCPUs (AMD EPYC).", "HSE06-D3(BJ) single point, with a search for lower electronic states (101 atoms): 164 s on 16 vCPUs (AMD EPYC).", "ωB97M-V single point, with a search for lower electronic states (101 atoms): 512 s on 16 vCPUs (AMD EPYC).", "rev-vdW-DF2 single points on 4 structures in the DFT code, with a search for lower electronic states, 2 runs (103 atoms): 177 to 186 s each on 16 vCPUs (Intel Xeon).", "RPBE single points on 4 structures in the DFT code, with a search for lower electronic states, 2 runs (103 atoms): 84 to 134 s each on 16 vCPUs (AMD EPYC).", "HSE06-D3(BJ) single points on 4 structures in the DFT code, with a search for lower electronic states (103 atoms): 48 s on one H200.", "ωB97M-V single points on 4 structures in the DFT code, with a search for lower electronic states (103 atoms): 115 s on one H200.", "r²SCAN+rVV10 force constants by finite differences in the DFT code, 11 runs (100 to 103 atoms): 209 to 713 s each on 16 vCPUs (AMD EPYC, AMD EPYC 9755, Intel Xeon, Intel Xeon 6975P-C).", "r²SCAN+rVV10 force constants by finite differences in the DFT code, 3 runs (2 to 3 atoms): 25 to 87 s each on 8 vCPUs (AMD EPYC, Intel Xeon).", "r²SCAN+rVV10 search for a saddle and its ends in the DFT code, with the learned potential PET-MAD choosing the steps (103 atoms): 363 s on 16 vCPUs (AMD EPYC 9755).", "r²SCAN+rVV10 chain of points between two minima in the DFT code, with the learned potential PET-MAD choosing the steps (103 atoms): 481 s on 16 vCPUs (Intel Xeon).", "HSE06-D3(BJ) single points on 4 structures in the DFT code, with a search for lower electronic states (103 atoms): 66 s on one H100.", "ωB97M-V single points on 4 structures in the DFT code, with a search for lower electronic states (103 atoms): 102 s on one H100.", "HSE06-D3(BJ) single point, with a search for lower electronic states, 2 runs (103 atoms): 13 to 15 s each on one H100.", "ωB97M-V single point, with a search for lower electronic states, 2 runs (103 atoms): 23 to 25 s each on one H100.", "single points of a molecule or a capped cluster in HSE06-D3(BJ), ωB97M-V, r²SCAN+rVV10, in a triple-zeta basis, in the DFT code, 9 runs (2 to 11 atoms): 3 to 10 s each on 8 vCPUs (AMD EPYC, AMD EPYC 9755).", "CCSD(T) of a molecule or a capped cluster in a triple-zeta basis, with MP2 in a quadruple-zeta one, in the DFT code, 4 runs (2 to 9 atoms): 3 to 47 s each on 8 vCPUs (AMD EPYC, Intel Xeon).", "CCSD(T) of a molecule or a capped cluster in a triple-zeta basis, with MP2 in a quadruple-zeta one, in the DFT code, 5 runs (11 atoms): 20 to 33 s each on 16 vCPUs (AMD EPYC 9755, Intel Xeon 6975P-C)."]}